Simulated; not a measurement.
{"material": "amorphous SiO₂/largely crystalline HfO₂ with an oxide layer of 50% Al and 50% Dy, at 3.6×10¹⁴ cations/cm²", "family": "thinner and thicker dipole layers between amorphous silica and largely crystalline hafnia", "design": {"dopant": "Al", "codopant": "Dy", "share": 50, "cations": 4}, "added_cations_1e14_per_cm2": {"Al": 1.81, "Dy": 1.81}, "method": "Learned potentials made this structure. NEP89 quenched the two films, and PET-MAD relaxed them, and then, with every mass set to 25 u, melted the middle of the stack at 5000 K, held it at 3200 K for 4.5 ps, cooled it to 1400 K in 9 ps and then to 100 K, and relaxed it. r²SCAN in our DFT code at 500 eV (PAW, Γ point, dipole correction) then relaxed it for up to 12 steps, towards 0.12 eV/Å. Atoms tagged 0 stayed where the potentials put them, and those tagged 2 moved as one body. The undoped stacks' and crystalline oxides' values were calculated beforehand in our DFT code, with the same PAW files. A threshold shift is the vacuum step of a blank, which is the same stack with a layer of HfO₂, less this stack's. The learned potential is poor for open 4f shells, so it melted Y in place of Dy, and only the DFT relaxation tells the two apart. There Dy is trivalent, with its 4f electrons held in the core, so their levels are left out of the gap. The blank's layer has as many cations as this one. What HSE06 adds to the blank is taken from a blank with eight. No cell was tested for whether bonds still join the silica to the hafnia.", "check_against_measurements": "At this dose the method failed its check. With La, Al and Y, mean shifts from the blank were 0.165 V off, where predicting no shift gives 0.166, though the three came out in the measured order. From the stack with no layer, which wasn't the check's zero, they were 0.05 V off. The measured values were interpolated or scaled from other doses, and the other elements and quantities are unchecked at this one. Measured with Al alone, in other stacks: +40 mV for each 10¹⁴/cm² (Suarez-Segovia et al., IEEE Electron Device Letters), and +0.12 V for 0.56 nm of its oxide (Zheng et al., IEEE Transactions on Electron Devices, 2022). Measured with Dy alone, in other stacks: about −0.25 V from a 1 nm cap, of which an unknown share reached the interface (Van Elshocht et al., Journal of Vacuum Science and Technology B 27, 209, 2009).", "limits": "There is no silicon channel, gate metal or fixed charge, and the layer was put at the interface by hand. The potentials have no explicit long-range electrostatics. PET-MAD's energies favour large dipoles more than r²SCAN's do, so it probably exaggerates differences between layers. The slab's free faces can set its gap. The melt's height is fixed by an assumed volume for each oxide, which the added thickness mostly repeats.", "note": "This is one small glass. Its step scatters from glass to glass by 0.6 to 1.2 V, depending on the layer, so only the mean of many is a prediction. A state's shares are as our DFT code divides it among the atoms, and another division would give other shares.", "caution": "Some of these results are doubtful; see the notes after them.", "zero_of_the_shifts": "The blank only adds HfO₂ to HfO₂, which should shift nothing, yet its vacuum step lies 0.21 ± 0.05 V from that of the stack with no layer, for an unknown cause. So the zero of these shifts is unsure by about that much, and those from the blank were mostly more negative than the measured ones. This layer's mean shift is negative from the blank and positive from the stack with no layer, so the calculation doesn't show which way it moves a threshold.", "threshold_shift_of_all_cells_V": {"mean": -0.112, "standard_error": 0.088, "cells": 124, "mean_from_the_stack_with_no_layer": 0.103}, "r2SCAN": {"vacuum_step_hafnia_less_silica_eV": -1.955, "slab_gap_eV": 4.185, "highest_filled_state_shares": {"O": 0.95, "Si": 0.0, "Hf": 0.03, "Al": 0.0, "Dy": 0.01}, "lowest_empty_state_shares": {"O": 0.4, "Si": 0.0, "Hf": 0.6, "Al": 0.0, "Dy": 0.01}, "threshold_shift_V": 0.342, "largest_force_left_eV_per_angstrom": 0.105, "dopants": {"Al": {"effective_coordination_number": 4.36, "oxygen_bond_angstrom": 1.795, "share_of_its_oxygens_on_Si": 0.44, "share_of_its_oxygens_on_Hf": 0.78}, "Dy": {"effective_coordination_number": 4.9, "oxygen_bond_angstrom": 2.259, "share_of_its_oxygens_on_Si": 0.17, "share_of_its_oxygens_on_Hf": 0.83}}, "Si_O_Si_bridges": 43, "oxygens_on_one_Si": 10, "O_O_bonds": 0}, "structure_from_the_learned_potentials": {"cell_angstrom": [10.5, 10.5, 28.0], "elements": "O O O O O O Si O O O O Si O Si O O O O O O Si Si O O O Si O O Si Si O O Si O O O Si Si O O O Si O Si O Si O O O O O Si Si Si O O Si Si O Si O Si O Si O O O Si O O O Si O Hf Hf O O Hf O Hf Hf O O Hf O O Hf O O O O O Hf Hf Hf O O O O O O Hf O Hf O O O Hf O Hf O Hf Hf Hf O O Hf O O O O O O Hf O O O O O O O O Hf O O O Hf Hf O O Hf Hf O O Al O O O O Al O Dy Dy O", "tags": "0111001010010010101010111001010000101100101101000110011100100100110111011222112211222222211111112221222212221112211111212111122211211221212221111111111111", "positions_angstrom": [[5.513, 0.102, 5.713], [9.889, 0.805, 10.169], [10.277, 6.279, 12.363], [3.533, 7.202, 14.94], [1.048, 9.253, 6.476], [4.401, 6.578, 8.601], [4.325, 3.395, 9.82], [0.268, 1.223, 5.672], [4.343, 1.775, 18.186], [9.171, 1.807, 7.658], [7.974, 6.078, 5.544], [7.727, 3.453, 12.422], [6.774, 4.021, 6.522], [9.333, 6.546, 8.285], [8.22, 0.221, 11.978], [2.059, 8.61, 8.79], [0.094, 0.625, 12.769], [5.366, 3.629, 8.604], [9.62, 6.668, 9.868], [2.837, 3.448, 9.163], [5.073, 7.686, 9.55], [8.251, 4.642, 6.322], [4.61, 4.57, 10.901], [0.252, 1.218, 15.36], [6.607, 2.274, 12.179], [6.03, 10.327, 8.727], [4.247, 4.987, 6.559], [6.249, 0.183, 10.337], [10.263, 1.562, 8.81], [2.416, 8.848, 10.336], [8.074, 7.434, 7.731], [4.642, 2.486, 6.304], [9.298, 1.867, 6.038], [9.106, 3.44, 5.6], [9.103, 2.744, 11.852], [2.879, 0.58, 6.212], [6.653, 0.638, 11.909], [0.374, 6.525, 10.931], [4.71, 0.629, 8.186], [7.489, 8.835, 5.617], [4.218, 1.959, 10.616], [4.408, 0.924, 6.596], [1.352, 7.855, 11.061], [2.916, 1.351, 11.404], [7.22, 0.104, 7.673], [5.74, 5.607, 11.479], [5.75, 8.758, 8.49], [9.016, 5.047, 7.711], [2.831, 7.26, 6.656], [1.812, 2.676, 11.368], [2.385, 10.427, 10.812], [1.318, 0.357, 6.592], [1.547, 7.996, 7.383], [1.488, 3.668, 10.045], [0.615, 7.2, 15.434], [1.266, 5.203, 10.47], [7.268, 7.373, 6.297], [4.265, 6.544, 6.979], [6.107, 10.477, 13.294], [5.257, 3.793, 6.991], [1.049, 0.831, 8.129], [4.406, 5.997, 14.255], [5.643, 7.14, 6.337], [7.098, 10.354, 6.061], [7.115, 4.751, 11.643], [3.971, 8.396, 10.511], [0.276, 7.023, 7.665], [9.487, 1.154, 11.702], [6.094, 6.845, 10.477], [0.232, 3.065, 9.26], [8.124, 0.929, 5.4], [0.074, 10.477, 14.262], [6.062, 6.844, 18.414], [0.384, 1.729, 22.17], [0.385, 6.984, 22.168], [5.637, 2.882, 22.591], [2.059, 9.829, 19.017], [2.382, 3.119, 13.724], [9.139, 8.134, 22.592], [9.136, 9.569, 21.064], [0.183, 0.224, 18.402], [8.961, 9.622, 18.982], [2.13, 8.132, 22.594], [7.384, 6.985, 22.173], [7.384, 0.48, 20.583], [3.884, 0.48, 20.581], [2.135, 4.318, 21.071], [5.635, 8.133, 22.6], [9.135, 5.691, 22.541], [6.001, 4.009, 18.936], [8.258, 1.682, 14.874], [9.248, 9.587, 14.622], [9.401, 8.043, 16.081], [2.294, 8.227, 16.128], [7.332, 8.5, 18.373], [7.531, 8.983, 16.47], [7.388, 3.206, 20.776], [3.885, 5.731, 20.586], [0.388, 5.723, 20.588], [0.345, 9.283, 17.034], [0.386, 3.197, 20.779], [3.884, 6.982, 22.172], [5.632, 0.442, 22.538], [2.134, 9.567, 21.063], [8.095, 4.127, 13.879], [0.385, 8.447, 20.77], [2.138, 5.69, 22.542], [5.636, 4.322, 21.067], [3.89, 8.206, 17.621], [3.858, 10.238, 18.274], [0.545, 3.508, 14.091], [5.634, 9.57, 21.069], [9.139, 4.32, 21.07], [7.41, 5.253, 18.33], [3.915, 4.856, 17.231], [9.16, 1.648, 17.746], [3.043, 3.087, 17.523], [8.814, 7.009, 17.883], [2.133, 2.879, 22.599], [2.814, 2.404, 15.57], [3.885, 3.205, 20.782], [0.095, 4.401, 16.638], [3.347, 4.784, 13.933], [0.425, 5.415, 18.296], [1.544, 1.542, 17.581], [9.134, 0.439, 22.536], [3.886, 8.453, 20.783], [0.384, 0.473, 20.585], [6.29, 0.868, 16.576], [7.751, 4.173, 16.603], [7.384, 5.732, 20.588], [1.51, 9.809, 14.658], [3.896, 6.383, 18.406], [9.135, 2.881, 22.596], [5.633, 5.691, 22.541], [5.793, 9.794, 18.931], [7.385, 1.736, 22.166], [9.439, 2.707, 16.095], [7.384, 8.454, 20.782], [2.134, 0.437, 22.535], [3.884, 1.732, 22.167], [7.181, 0.095, 15.044], [1.878, 6.776, 17.831], [1.955, 4.238, 18.91], [1.953, 0.822, 15.87], [9.156, 4.521, 19.002], [3.172, 10.182, 16.403], [8.494, 6.472, 15.142], [3.141, 1.379, 12.986], [7.327, 5.134, 15.124], [5.114, 6.302, 12.797], [6.682, 1.751, 18.435], [10.317, 5.509, 14.26], [5.671, 5.55, 15.156]]}, "structure_after_r2SCAN": {"cell_angstrom": [10.5, 10.5, 28.0], "elements": "O O O O O O Si O O O O Si O Si O O O O O O Si Si O O O Si O O Si Si O O Si O O O Si Si O O O Si O Si O Si O O O O O Si Si Si O O Si Si O Si O Si O Si O O O Si O O O Si O Hf Hf O O Hf O Hf Hf O O Hf O O Hf O O O O O Hf Hf Hf O O O O O O Hf O Hf O O O Hf O Hf O Hf Hf Hf O O Hf O O O O O O Hf O O O O O O O O Hf O O O Hf Hf O O Hf Hf O O Al O O O O Al O Dy Dy O", "tags": "0111001010010010101010111001010000101100101101000110011100100100110111011222112211222222211111112221222212221112211111212111122211211221212221111111111111", "positions_angstrom": [[5.513, 0.102, 5.713], [9.837, 0.703, 10.096], [10.229, 6.208, 12.357], [3.41, 6.89, 14.817], [1.048, 9.253, 6.476], [4.401, 6.578, 8.601], [4.32, 3.363, 9.802], [0.268, 1.223, 5.672], [4.2, 1.227, 18.099], [9.171, 1.807, 7.658], [7.974, 6.078, 5.544], [7.647, 3.266, 12.304], [6.774, 4.021, 6.522], [9.333, 6.546, 8.285], [8.143, 0.055, 11.93], [2.059, 8.61, 8.79], [-0.005, 0.394, 12.696], [5.366, 3.629, 8.604], [9.63, 6.634, 9.867], [2.837, 3.448, 9.163], [5.091, 7.671, 9.551], [8.251, 4.642, 6.322], [4.587, 4.535, 10.881], [0.094, 0.887, 15.293], [6.512, 2.113, 12.145], [6.03, 10.327, 8.727], [4.247, 4.987, 6.559], [6.203, 0.117, 10.318], [10.263, 1.562, 8.81], [2.418, 8.781, 10.334], [8.074, 7.434, 7.731], [4.642, 2.486, 6.304], [9.298, 1.867, 6.038], [9.106, 3.44, 5.6], [9.021, 2.566, 11.751], [2.879, 0.58, 6.212], [6.582, 0.486, 11.88], [0.368, 6.47, 10.943], [4.71, 0.629, 8.186], [7.489, 8.835, 5.617], [4.226, 1.91, 10.556], [4.408, 0.924, 6.596], [1.36, 7.786, 11.063], [2.944, 1.254, 11.327], [7.22, 0.104, 7.673], [5.753, 5.53, 11.434], [5.75, 8.758, 8.49], [9.016, 5.047, 7.711], [2.831, 7.26, 6.656], [1.848, 2.579, 11.348], [2.364, 10.366, 10.737], [1.318, 0.357, 6.592], [1.547, 7.996, 7.383], [1.503, 3.626, 10.071], [0.456, 6.766, 15.327], [1.273, 5.153, 10.504], [7.268, 7.373, 6.297], [4.265, 6.544, 6.979], [5.985, 10.244, 13.187], [5.257, 3.793, 6.991], [1.049, 0.831, 8.129], [4.359, 5.732, 14.171], [5.643, 7.14, 6.337], [7.098, 10.354, 6.061], [7.097, 4.604, 11.551], [3.977, 8.344, 10.526], [0.276, 7.023, 7.665], [9.414, 0.977, 11.632], [6.107, 6.801, 10.474], [0.224, 3.037, 9.315], [8.124, 0.929, 5.4], [-0.079, 10.179, 14.154], [5.841, 6.328, 18.312], [0.152, 1.127, 22.015], [0.153, 6.382, 22.013], [5.405, 2.28, 22.436], [1.828, 9.254, 18.88], [2.394, 2.836, 13.693], [8.906, 7.532, 22.438], [8.904, 8.967, 20.909], [-0.02, -0.265, 18.279], [8.753, 9.087, 18.828], [1.898, 7.529, 22.439], [7.152, 6.383, 22.018], [7.152, -0.122, 20.428], [3.652, -0.122, 20.426], [1.903, 3.716, 20.916], [5.403, 7.531, 22.446], [8.903, 5.089, 22.386], [5.806, 3.431, 18.788], [8.12, 1.322, 14.733], [9.111, 9.25, 14.502], [9.238, 7.647, 15.921], [2.113, 7.807, 16.004], [7.127, 7.976, 18.185], [7.354, 8.549, 16.321], [7.156, 2.604, 20.622], [3.653, 5.129, 20.431], [0.156, 5.12, 20.434], [0.168, 8.85, 16.885], [0.154, 2.595, 20.624], [3.652, 6.38, 22.018], [5.4, -0.16, 22.383], [1.902, 8.965, 20.908], [8.016, 3.843, 13.786], [0.153, 7.844, 20.615], [1.905, 5.087, 22.388], [5.404, 3.72, 20.912], [3.684, 7.719, 17.486], [3.637, 9.721, 18.173], [0.551, 3.208, 13.893], [5.402, 8.968, 20.914], [8.906, 3.718, 20.915], [7.173, 4.737, 18.205], [3.734, 4.366, 17.149], [8.954, 1.159, 17.669], [2.914, 2.576, 17.474], [8.599, 6.51, 17.732], [1.901, 2.277, 22.444], [2.677, 1.996, 15.528], [3.653, 2.603, 20.627], [-0.105, 3.956, 16.485], [3.375, 4.494, 13.789], [0.205, 4.923, 18.158], [1.395, 1.05, 17.527], [8.902, -0.163, 22.382], [3.654, 7.851, 20.629], [0.152, -0.13, 20.43], [6.18, 0.466, 16.441], [7.575, 3.752, 16.454], [7.152, 5.13, 20.434], [1.338, 9.475, 14.54], [3.67, 5.899, 18.293], [8.903, 2.279, 22.441], [5.401, 5.089, 22.386], [5.582, 9.254, 18.779], [7.153, 1.134, 22.011], [9.204, 2.287, 16.068], [7.152, 7.851, 20.627], [1.901, -0.165, 22.38], [3.652, 1.13, 22.012], [7.064, -0.282, 14.912], [1.675, 6.272, 17.734], [1.72, 3.708, 18.775], [1.79, 0.419, 15.774], [8.93, 3.981, 18.849], [2.982, 9.745, 16.303], [8.338, 6.116, 15.003], [3.187, 1.168, 12.9], [7.191, 4.788, 15.03], [5.171, 6.159, 12.806], [6.499, 1.174, 18.375], [10.145, 5.112, 14.097], [5.554, 5.254, 15.15]]}, "notes_on_the_results": {"known_limit": "Where our DFT code holds a lanthanide's 4f shell in the core, it uses pslibrary's PAW files with an added f projector. That projector was set by agreement with VASP, so a repeat in VASP isn't wholly independent. "}, "run_times": ["melt and quench of 2 cells with the learned potential PET-MAD, 64 runs (154 atoms): 1,965 to 4,939 s each on 4 vCPUs (AMD EPYC, Intel Xeon).", "r²SCAN relaxation in our DFT code, 126 runs (154 atoms): 100 to 594 s each on 16 vCPUs (AMD EPYC, Intel Xeon).", "HSE06 single point in our DFT code, 4 runs (154 atoms): 413 to 609 s each on 16 vCPUs (AMD EPYC)."]}